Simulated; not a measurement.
{"step": "ScCl3* + H* → ScCl2* + HCl*", "covered_by": "H*, 12 in the cell, or 10.3 a nm²", "face": "Al₃Sc(111)", "about": "Part of a network of reactions for the thermal atomic layer deposition of Al3Sc on itself. The slab was cut from the crystal at rev-vdW-DF2's lattice (a = 4.094 Å), and is 7.3 Å thick, with its lowest 50% of atoms held and Al and Sc outermost. In rev-vdW-DF2 it had the lowest surface energy of 9 endings of 5 low-index faces that aren't polar, each in its smallest cell, at chemical potentials midway between those of the film's equilibria with its two neighbouring solids. In rev-vdW-DF2's tests of this slab with Cl, CO and an adatom, a finer k-mesh than the energies' moved an energy of adsorption by up to 0.03 eV (2.3%), a wider cell (where the site was the same) by 0.04 eV (2.8%), and more held layers by 0.11 eV (7.6%), where the percentages are of those energies' mean size.", "method": "Plane-wave PAW DFT in our DFT code. rev-vdW-DF2 made the structures and vibrations, from starts that learned potentials proposed, and r²SCAN+rVV10, optB88-vdW and RPBE are single points on those structures. optB88-vdW is close kin to rev-vdW-DF2, so their agreement shows little. RPBE has no dispersion, so it binds large fragments too weakly, to the slab and to each other. A star marks what is adsorbed. Energies are electronic, with no zero-point energy unless they say so. PET-MAD ran with D3 dispersion. The slab is Al48Sc16, with its lowest 32 atoms held, in a cell of 1.16 nm² by 25 Å, with a dipole correction. Its k-mesh is 2×2 shifted for structures and 3×3 shifted for energies, which are extrapolated from a Gaussian smearing of 0.2 eV. Each energy had a search for lower electronic states. rev-vdW-DF2's also tested for a magnet, and the other methods have spin only where it found one. In a bond or a structure the slab's atoms are marked (s) and the layer's (l), and z is from the slab's highest atom under the layer alone. Atoms count as bonded within 1.22 times the sum of their covalent radii plus 0.1 Å, and hollows of different stacking aren't told apart. Wavenumbers are with the slab held still, so by the reduced mass the stretch of a bond to one of its atoms is too low, by up to about half where that atom is much the lighter. The layer is held still too, so the stretch of a heavy atom's bond to one of its light atoms can be several times too low. The layer's copies are spectators, and whatever the equation names is added to them. Every structure has that same count, which stay whole on the slab but are arranged anew, and its energy is taken against the layer alone, as its own search arranged it, which needn't be the lowest way. What is added can squeeze the spectators into the rest of a small cell, which can cost more than on a wide face at this coverage. Only a metal atom that is added, bare or in a complex, may bond to spectators, and not if one of its ligands is their like. Any other bond to one counts as another species, and so as another step. Whether such a layer would form, or last at a process's temperature, isn't tested here. Each reactant and product is at its lowest found, in a cell of its own with the whole layer. But ScCl3* was sought by landing the free molecule, so a lower form may lie behind a barrier. A path may pass through such a form, and the values still count from the given one.", "the_layer_alone_in_rev-vdW-DF2": {"copies_by_their_bonds": {"H to 2 Al and 1 Sc": 12}}, "search": "The learned potential PET-MAD began 18 scans and 40 guesses with the bonds half made, tried tops in 32 further arrangements of the spectators, and refined the lowest. Another search began from a low pose of ScCl3* that DFT had relaxed. DFT tried only the lowest few paths, and a lower one may exist. Moves between sites, of the spectators too, are taken to be faster than the step.", "known_errors": ["Against 15 barriers of small molecules on Ru, Rh, Ir and NiAl, derived from measurements (three are those of functionals that match molecular beams, one of them RPBE), the mean absolute error was 0.41 eV (46% of the mean size) in rev-vdW-DF2, 0.50 (55%) in r²SCAN+rVV10, 0.35 (39%) in optB88-vdW and 0.16 (18%) in RPBE. On average rev-vdW-DF2 put the 7 from the gas 0.56 eV (77%) too low, the 5 splittings on the surface 0.29 eV (31%) too low and the 3 recombinations 0.28 eV (22%) too high. In rev-vdW-DF2, 29 differences between them of over 0.2 eV (0.87 on average) were 58% off, and 86% had the right sign. So rev-vdW-DF2 missed our pass mark (0.2 eV and 25%, with differences under 50% off and 85% right in sign). RPBE met it. Trends between faces are barely tested. No measured case had a halogen, a precursor or a large ligand, or was on Mo or a silicide.", "In all 26 whole reactions that were checked against tabulated enthalpies (of metal halides, carbonyls and RuO₄), all four methods put the way from the gaseous precursor to the film too far uphill, by a mean 1.6 to 1.9 eV a molecule (47% to 57% of the mean size). Their spread doesn't show this error, and how it's shared among the steps is unknown.", "That check is of clean faces. Among spectators only two values were checked, water's binding among O on Ru and CO's barrier to burning among O on Rh (with 0.44 of a layer, against the measured 0.5), and the mean absolute error was 0.18 eV (20% of the mean size) in rev-vdW-DF2, 0.33 (37%) in r²SCAN+rVV10, 0.18 (21%) in optB88-vdW and 0.27 (30%) in RPBE. These are too few for a pass.", "A lower arrangement may exist. A fragment that is no step's reactant has seldom had such a start.", "Of 161 random states and tops on covered faces, a search twice as long from another seed found one lower by over 0.1 eV for 29 (18%), by 1.12 eV at most, and only a higher one for 25. It found one for 1 of the 2 that had none.", "In 14 random cases with no spin in the narrower cells, VASP's r²SCAN+rVV10 gave the saddles' heights over their two ends within 0.008 eV of this program's on average (1.0% of their mean size), and 0.04 eV at worst."], "outcome": "The top is a saddle that was converged on DFT's forces, with a negative curvature along its mode. DFT relaxations from its two sides gave the structures before and after it. Those could stop at 0.05 eV/Å, so either may be a shelf and no true minimum. The saddle's mode hardly changes the reacting Sc–Cl or Cl–H distance, so it's mainly another motion, such as a turn, a slide or an approach to the slab.", "top_above_the_reactants_eV": {"covered": {"rev-vdW-DF2": 2.52, "r²SCAN+rVV10": 2.63, "optB88-vdW": 2.65, "RPBE": 2.35, "range": "0.30 eV, 12% of their mean size (0.13 eV without RPBE)"}}, "rates": {"about": "By transition-state theory, at kT/h over the highest in free energy of the top and the two sides, with no tunnelling, diffusion or count of equivalent paths. Where two fragments meet, a constant is per site, and is to be multiplied by both coverages. The adsorbate's atoms vibrate harmonically on a rigid slab, with imaginary modes and those under 50 cm⁻¹ raised to that, which understates the entropy of what is loosely bound. They leave out the layer's own vibrations and the entropy of its arrangements. The products apart have no energy here, so no rise to them is counted.", "°C": [200, 300, 400], "forward": {"rev-vdW-DF2_zero_point_change_to_the_top_eV": 0.0, "rev-vdW-DF2_prefactor_over_the_top_at_300_°C_per_s": "4.6e+14", "log10_rate_constant_per_s": {"rev-vdW-DF2": [-12.3, -7.5, -4.1], "r²SCAN+rVV10": [-13.5, -8.5, -4.9], "optB88-vdW": [-13.7, -8.6, -5.1], "RPBE": [-10.5, -6.0, -2.8], "range": [3.2, 2.6, 2.3], "range_without_RPBE": [1.4, 1.1, 1.0]}}}, "in_rev-vdW-DF2": {"apart": {"ScCl3*": "Sc to 3 Al and 3 Sc; Cl to 1 Sc (×3)", "H*": "H to 2 Al and 1 Sc"}, "along_the_path": {"before": {"eV_against_the_top_on_the_structures_mesh": -1.76, "parting_Sc1–Cl4_Å": 2.46, "forming_Cl4–H5_Å": 2.92, "bonded": "Sc to 3 Al and 2 Sc; Cl to 1 Sc (×3); H to 2 Al and 1 Sc; Sc to a spectator's H (×2)"}, "top": {"eV_against_the_top_on_the_structures_mesh": 0.0, "parting_Sc1–Cl4_Å": 4.11, "forming_Cl4–H5_Å": 1.31, "bonded": "Sc to 3 Al and 1 Sc; Cl to 1 Sc (×3); Sc to a spectator's H (×2)"}, "after": {"eV_against_the_top_on_the_structures_mesh": 0.0, "parting_Sc1–Cl4_Å": 4.18, "forming_Cl4–H5_Å": 1.3, "bonded": "Sc to 3 Al and 1 Sc; Cl to 1 Sc (×3); Sc to a spectator's H (×2)"}}, "at_the_top": {"bonds_to_the_slab_Å": {"Sc1–Al(s)": [2.79, 2.88, 2.91], "Sc1–Sc(s)": [3.48], "Cl2–Sc(s)": [2.71], "Cl3–Sc(s)": [2.76], "Cl4–Sc(s)": [3.0]}, "own_bonds_Å": {"Sc1–Cl2": 2.47, "Sc1–Cl3": 2.44, "Cl4–H5": 1.31}, "bader_charge_e": 0.09, "bader_charges_e": {"Sc1": 1.56, "Cl2": -0.7, "Cl3": -0.72, "Cl4": -0.33, "H5": 0.29}, "work_function_eV": {"the_layer_alone": 4.08, "with_it": 4.33}, "wavenumbers_cm-1": "182i 33 58 68 77 84 91 97 125 128 165 240 283 318 2652", "to_the_nearest_spectators_Å": ["Sc1–H(l) 1.91", "Sc1–H(l) 2.05", "H5–H(l) 2.69"], "structure_Å": "Sc1 0.00 0.00 2.01; Cl2 2.17 -0.64 2.99; Cl3 -2.09 -0.99 2.78; Cl4 -0.38 3.94 3.12; H5 -1.34 4.74 2.74; Sc(s) 2.69 -1.64 0.53; Al(s) -0.17 -1.57 -0.28; Al(s) -1.67 1.11 -0.09; Al(s) 1.57 1.07 -0.15; Sc(s) -2.92 -1.48 0.19; Sc(s) 0.00 3.46 0.18; H(l) 0.66 -1.59 1.18; H(l) 0.69 1.79 1.30; H(l) -1.83 6.99 1.34"}}, "notes": ["On the clean face's lowest proposed path DFT found no saddle, as it only rises towards the products, so there is no top to compare."], "run_times": ["a search for a fragment's layers with the learned potential PET-MAD (91 atoms): 872 s on 16 vCPUs (AMD EPYC).", "anneals by molecular dynamics, and relaxations with a learned potential, and not DFT (76 atoms): 127 s on one shared H100.", "relaxations with a learned potential, and not DFT (76 atoms): 1 s on one shared H100.", "rev-vdW-DF2 relaxation of a slab in our DFT code, 5 runs (76 atoms): 28 to 68 s each on 16 vCPUs (AMD EPYC).", "rev-vdW-DF2 single point on a slab in our DFT code, with a search for lower electronic states, 4 runs (76 to 81 atoms): 29 to 208 s each on 16 vCPUs (AMD EPYC, Intel Xeon).", "a search for a fragment's poses with the learned potential PET-MAD (68 atoms): 501 s on 16 vCPUs (AMD EPYC).", "a search for a step's saddles with the learned potential PET-MAD, 3 runs (69 to 81 atoms): 570 to 2,211 s each on 16 vCPUs (AMD EPYC).", "a search for a fragment's poses among spectators with the learned potential PET-MAD (80 atoms): 449 s on 16 vCPUs (Intel Xeon).", "rev-vdW-DF2 search for a saddle and its ends in our DFT code, with the learned potential PET-MAD choosing the steps, 2 runs (81 atoms): 2,661 to 4,820 s each on 16 vCPUs (Intel Xeon).", "r²SCAN+rVV10 single point on a slab in our DFT code, with a search for lower electronic states, 2 runs (76 to 81 atoms): 94 to 267 s each on 16 vCPUs (AMD EPYC, Intel Xeon).", "optB88-vdW single point on a slab in our DFT code, with a search for lower electronic states, 2 runs (76 to 81 atoms): 36 to 66 s each on 16 vCPUs (AMD EPYC, Intel Xeon).", "RPBE single point on a slab in our DFT code, with a search for lower electronic states, 2 runs (76 to 81 atoms): 31 to 38 s each on 16 vCPUs (AMD EPYC, Intel Xeon).", "rev-vdW-DF2 force constants of an adsorbate by finite differences in our DFT code (81 atoms): 325 s on 16 vCPUs (AMD EPYC)."]}